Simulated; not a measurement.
{"formula": "TbSb", "space_group": "Fm-3m", "property": "optical response and colour of a metal", "method": {"name": "r²SCAN+rVV10", "program": "our DFT code", "known_error": "In our tests on 21 metals, its reflectance near 633 nm missed the measured one by 4 percentage points in the median, but by 19 to 28 in copper, TiN and AuAl₂, and in an earlier test by 38 in VN."}, "notes": ["The spectrum is that of independent particles, without local fields or spin–orbit coupling. The free electrons' damping isn't calculated, but taken as 0.1 eV. The transitions between bands are smeared by 0.1 eV, and their lifetimes, which would smooth peaks and dips, are left out.", "A reflectance is a flat surface's at normal incidence, and the colour is that of its mirror reflection in daylight. They and ε are means over polarisations. The film is free-standing and has that mean ε, and the sunlight is AM1.5G. The sphere is far smaller than the wavelength, and a value for a range is a mean over photon energy.", "The 4f electrons of Tb are held in the core, so every transition from or to them is missing.", "The lowest plasmon is taken as the first energy at which ε₁ rises through zero with an ε₂ under 2, or under 5 if that zero is sharp. The strongest peak of energy loss can lie far higher. Over 8 eV ε₁ often grazes zero, so the plasmon can be many eV wide, and another zero could have counted. Its energy hasn't been tested against measurement.", "The remaining notes are on the crystal's structure and ground state.", "Tb is calculated as trivalent, with its 4f electrons held in the core, so their moment and levels are left out. Its PAW file is pslibrary's, regenerated with an added f projector that was set by agreement with VASP.", "The ground state's values with spin–orbit coupling are our DFT code's without it, plus the changes that VASP finds in r²SCAN, since our DFT code can't add it with our PAW files that hold 4f electrons in the core."], "values": {"unscreened_plasma_energy_of_free_electrons_eV": 2.44, "lowest_plasmon_eV": 15.22, "interband_onset_eV": null, "reflectance_percent": {"450 nm": 38, "550 nm": 38, "633 nm": 39, "650 nm": 39}, "permittivity_at_633_nm": {"ε1": 7.9, "ε2": 12}, "interband_ε2": {"0.5 eV": 2.9, "0.75 eV": 2.9, "1 eV": 14, "1.25 eV": 15, "1.5 eV": 13, "2 eV": 11, "3 eV": 11, "5 eV": 12}, "colour_CIELAB": {"L*": 68, "a*": 0, "b*": 0, "C*": 1}, "sunlight_absorbed_by_an_opaque_piece_percent": 60, "daylight_through_a_10_nm_film_percent": 36, "absorption_of_a_small_sphere_in_water_um2_per_um3": {"400 to 700 nm": 13, "700 to 1350 nm": 5.3}, "mean_interband_ε2_from_800_to_2500_nm": 10}, "structure": {"cell": {"a": 6.185}, "sites": [["Tb", "4a", 0, 0, 0], ["Sb", "4b", 0.5, 0.5, 0.5]], "relaxed_in": "r²SCAN+rVV10", "starting_structure": "a measured one from the Crystallography Open Database"}, "ground_state": {"method": "r²SCAN+rVV10", "program": "our DFT code", "energy_above_hull_meV_per_atom": 0, "magnetic_order_without_4f_moments": "none"}, "notes_on_the_results": {"notes": ["The mean ε₁ first rises through zero at 0.57 eV, but with an ε₂ of 5.1 that is too damped to count as a plasmon. The lowest zero that is sharp, or has little loss, is the plasmon at 15.22 eV.", "Up to 8 eV, the mean ε₂ of the transitions between bands has local peaks of 16 at 1.2 eV, 12 at 5.0 eV and 8.8 at 7.3 eV. It is already over 1 at 0.3 eV, the lowest energy that is looked at, so no onset is given. A clear window, in which it stays under 1 just above the plasmon, is looked for only where the plasmon lies under 5 eV.", "Between 0.5 and 5 eV, a small sphere of it in water absorbs with its most prominent peak at 0.54 eV, where its cross-section for each volume is 9.4 μm² per μm³ and ε is −2.3 + 5.9i. By 5 eV that cross-section has risen further, to 40. The sphere's plasmon needs ε₁ near −3.5 and a small ε₂."]}, "run_times": {"this_property": ["Our DFT code, r²SCAN+rVV10 single point with independent-particle optics (2 atoms, 1,024 k-points, 22 empty bands): 24 s on 4 vCPUs (AMD EPYC)."]}}